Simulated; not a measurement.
{"formula": "CaPdPb", "space_group": "Pnma", "property": "Bader charges", "method": {"name": "r²SCAN, with Bader's analysis of the density", "program": "our DFT code", "known_error": "In our tests on over 100 crystals, our DFT code's and VASP's mean charges of an element differed by 0.01 e in the median, and by about 0.3 e at most, in perchlorates, where our DFT code's match a calculation with all the electrons."}, "notes": ["A Bader charge is not an oxidation state: in a salt it's usually smaller, and in an alloy it also counts how the atoms share the space.", "Our own script averages the atoms' charges, and gives any maximum of the density on a bond between two like atoms of a non-metal or metalloid to those atoms.", "Electrons between the atoms, as in an electride, count as an atom's unless the density has a maximum there.", "The values leave out spin–orbit coupling."], "structure": {"cell": {"a": 7.367, "b": 4.729, "c": 8.198}, "sites": [["Ca", "4c", 0.018, 0.25, 0.195], ["Pd", "4c", 0.2858, 0.25, 0.9015], ["Pb", "4c", 0.1774, 0.25, 0.5777]], "relaxed_in": "r²SCAN", "starting_structure": "a calculated one from the Materials Project"}, "values": {"mean_charges_e": {"Ca": 1.4, "Pd": -1.03, "Pb": -0.37}, "mean_basin_volumes_Å3": {"Ca": 14.6, "Pd": 27.0, "Pb": 29.7}}, "ground_state": {"method": "r²SCAN", "program": "our DFT code", "energy_above_hull_meV_per_atom": 0, "magnetic_order": "none"}, "run_times": {"this_property": ["Our DFT code, r²SCAN single point with Bader charges (12 atoms, 320 k-points): 14 s on 16 vCPUs (AMD EPYC)."]}}